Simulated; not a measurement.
{"formula": "K2Ru3O8", "space_group": "C2/m", "property": "magnetic ground state among collinear orders", "method": {"name": "r²SCAN", "program": "dft", "known_error": "On insulators without a U in our tests, it told rightly whether a magnet has a net moment or is an antiferromagnet in 124 of 135, missed measured ordered moments by 0.4 μB on average, and gave an order to 9 of 22 that really have none. Its competing phases and elements may have used any of our builds. Put on one zero, their energies agreed within 0.13 meV per atom in nine of ten, but about one magnetic run in fifty ended in another state."}, "notes": ["The moments are spins alone, and a site's is that within a sphere whose radius is about 0.4 of its atom's shortest bond. That holds only a third to three quarters of a 4d or 5d ion's spin.", "A label such as Ru1 counts that element's sites, in the structure's order."], "caution": "Some of these results are doubtful; see the notes after them.", "structure": {"cell": {"a": 12.583, "b": 6.249, "c": 5.175, "beta": 108.93}, "sites": [["K", "4i", 0.2726, 0, 0.8302], ["Ru", "2a", 0, 0, 0], ["Ru", "4h", 0, 0.2641, 0.5], ["O", "4i", 0.0804, 0, 0.3966], ["O", "4i", 0.4047, 0, 0.5203], ["O", "8j", 0.0837, 0.2167, 0.8799]], "relaxed_in": "r²SCAN", "starting_structure": "a calculated one from the Alexandria database"}, "values": {"magnetic_order": "antiferromagnetic", "kind_of_order_is_decided_in_this_method": true, "net_moment_μB_per_formula_unit": 0.0, "site_moments_μB": {"Ru1": [1.35, -1.35], "Ru2": [1.09, -1.09]}, "list_of_orders": [{"order": "the ground state's order (spins opposed in all of the Ru2–Ru2 pairs at 3.04 Å, all of the Ru1–Ru2 pairs at 3.06 Å, none of the Ru1–Ru1 pairs at 5.21 Å and half of the Ru1–Ru2 pairs at 6.15 Å)", "energy_meV_per_magnetic_atom": -23}, {"order": "spins opposed in none of the Ru2–Ru2 pairs at 3.04 Å, all of the Ru1–Ru2 pairs at 3.06 Å, none of the Ru1–Ru1 pairs at 5.21 Å and all of the Ru1–Ru2 pairs at 6.15 Å", "energy_meV_per_magnetic_atom": 0}, {"order": "spins opposed in none of the Ru2–Ru2 pairs at 3.04 Å, all of the Ru1–Ru2 pairs at 3.06 Å, none of the Ru1–Ru1 pairs at 5.21 Å and none of the Ru1–Ru2 pairs at 6.15 Å", "energy_meV_per_magnetic_atom": 0.0}]}, "ground_state": {"method": "r²SCAN", "program": "dft", "energy_above_hull_meV_per_atom": 52}, "notes_on_the_results": {"notes": ["By their coarse meshes of k-points, the list's energies can be several meV off.", "Spins are opposed in all of the Ru2–Ru2 pairs at 2.95 Å and in all of the Ru1–Ru2 pairs at 3.07 Å. The spins form alternating (110) layers, 1.5 to 2.6 Å apart.", "This is the lowest state found from 14 collinear starts. The list's distances and energies, per Ru, are from rougher runs with fewer k-points, on the structure relaxed from parallel spins. With the two compared states relaxed and with the full k-points, this state lies 44 meV per Ru below the state that parallel spins led to. Some spins of a parallel start turned over by themselves, so there is no relaxed parallel state to compare with. The list leaves out further states, from +2.9 up.", "Without a U, the gap in r²SCAN of a compound with moments on an open d shell can be several times too narrow.", "The ground state leaves out spin–orbit coupling, which is strong on Ru, and can change or remove the moments, and with them the order and any gap."]}}